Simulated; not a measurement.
{"formula": "Ba2ScBi2", "space_group": "Ibam", "property": "altermagnetism and spin splitting", "method": {"name": "r²SCAN+rVV10", "program": "dft", "known_error": "Its classing of a given order agreed with a second analysis for all 137 antiferromagnets in our tests, so it is as sure as the calculated order and structure."}, "notes": ["The values leave out spin–orbit coupling.", "The remaining notes are on the crystal's structure and ground state.", "r²SCAN+rVV10 can give a metal moments that are too large, or that the real one lacks, and can choose the wrong order."], "caution": "The crystal's structure or ground state is in some doubt; see the notes after the results.", "values": {"is_altermagnet": false, "largest_spin_moment_within_a_sphere_μB": 0.51}, "structure": {"cell": {"a": 7.707, "b": 14.613, "c": 7.085}, "sites": [["Ba", "8j", 0.1814, 0.3553, 0], ["Sc", "4a", 0, 0, 0.25], ["Bi", "8j", 0.2203, 0.1131, 0]], "relaxed_in": "r²SCAN+rVV10", "starting_structure": "a calculated one from the Alexandria database"}, "ground_state": {"method": "r²SCAN+rVV10", "program": "dft", "energy_above_hull_meV_per_atom": 38, "magnetic_order": "antiferromagnetic", "kind_of_order_is_decided_in_this_method": false}, "notes_on_the_results": {"notes": ["In the calculated order, spins are parallel out to 7.71 Å, and opposed in all of the Sc–Sc pairs at 8.26 Å and in none at 8.48 Å. The real crystal's pattern can be another.", "It isn't an altermagnet, since a translation takes one spin's atoms to the other's, which makes the two spins' bands the same at every k-point. None of the orders that were searched is one.", "The remaining notes are on the crystal's structure and ground state.", "The magnetic order is undecided, since the lowest states are too close to rank with confidence."]}}